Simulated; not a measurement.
{"formula": "ThSnTe3", "space_group": "P2_1/m", "property": "spin–orbit splittings at the band edges", "method": {"name": "r²SCAN with spin–orbit coupling", "program": "dft", "known_error": "In our tests on 11 semiconductors with no atom heavier than tellurium, r²SCAN's split-off energies were typically 5% under the measured ones (in Carrier and Wei, arXiv:cond-mat/0403409), while its gaps are usually too narrow, and its spin splittings have had only one test against measurement (Sakano et al., arXiv:1205.3005)."}, "notes": ["The bands, and so the gap, were made self-consistent with spin–orbit coupling, with no atom moved.", "The crystal has an inversion, which with time reversal keeps every level twofold, so no band's spins are split.", "The remaining notes are on the crystal's structure and ground state.", "Without spin–orbit coupling, a narrow gap in r²SCAN+rVV10 of a compound of Sb, Te, Hg or Tl can be too wide as well as too narrow."], "structure": {"cell": {"a": 8.665, "b": 4.37, "c": 9.553, "beta": 110.73}, "sites": [["Th", "2e", 0.014, 0.25, 0.2362], ["Sn", "2e", 0.5625, 0.25, 0.3065], ["Te", "2e", 0.1567, 0.25, 0.6059], ["Te", "2e", 0.1936, 0.25, 0.9935], ["Te", "2e", 0.6846, 0.25, 0.6407]], "relaxed_in": "r²SCAN+rVV10", "starting_structure": "a calculated one from the Alexandria database"}, "values": {"r²SCAN_gap_without_the_coupling_eV": 0.87, "r²SCAN_gap_with_the_coupling_eV": 0.84, "valence_top_at": "Γ", "conduction_bottom_at": "Γ", "valence_spin_splitting_meV": 0, "valence_spin_splitting_coefficient_α_eV_Å": 0, "conduction_spin_splitting_meV": 0, "conduction_spin_splitting_coefficient_α_eV_Å": 0}, "ground_state": {"method": "r²SCAN+rVV10", "program": "dft", "energy_above_hull_meV_per_atom": 21, "magnetic_order": "none"}, "notes_on_the_results": {"notes": ["Without the coupling, neither edge is a threefold level that lies clear of the other bands, so no split-off energy is given."]}, "run_times": {"this_property": ["r²SCAN single point, 2 runs (10 atoms): 9 s (32 k-points) and 21 s (120 k-points) on 4 vCPUs (Intel Xeon).", "r²SCAN single point with band energies (10 atoms, 72 k-points, bands at 134 k-points): 19 s on 16 vCPUs (Intel Xeon).", "r²SCAN single point with band energies (10 atoms, 72 k-points, bands at 21 k-points): 23 s on 4 vCPUs (Intel Xeon).", "r²SCAN+SOC single point with band energies (10 atoms, 50 k-points, with a search for the band edges over many further k-points): 31 s on 16 vCPUs (Intel Xeon).", "Together these used 17 vCPU-minutes."]}}